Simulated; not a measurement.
{"formula": "LaPd4As2", "space_group": "Cmmm", "property": "plasma frequency and Fermi velocity", "method": {"name": "r²SCAN", "program": "The DFT code and BoltzTraP2 26.3.1", "known_error": "In our tests on 28 metals, its plasma frequencies missed the measured ones by 13% in the median and were mostly too high, most of all in the magnets Fe and FeSn, at 1.7 and 2.6 times the measured."}, "notes": ["BoltzTraP2 interpolated the bands from 264 irreducible k-points. The sums over the Fermi surface are at 300 K, without spin–orbit coupling. The plasma frequency is Drude's, unscreened. All electrons are taken to have one mean free path λ, which isn't calculated. Correlations that make electrons heavier are left out."], "caution": "The crystal's structure or ground state is in some doubt; see the notes after the results.", "values": {"plasma_frequency_eV": 4.32, "rms_fermi_velocity_1e5_m_per_s": 5.58, "resistivity_times_mean_free_path_1e-16_ohm_m2": 15.8, "lowest_plasma_frequency_eV": 4.13, "highest_plasma_frequency_eV": 4.47, "resistivity_times_mean_free_path_along_best_axis_1e-16_ohm_m2": 14.7, "resistivity_times_mean_free_path_along_worst_axis_1e-16_ohm_m2": 16.6}, "structure": {"cell": {"a": 4.375, "b": 13.179, "c": 4.456}, "sites": [["La", "2a", 0, 0, 0], ["Pd", "4i", 0, 0.3207, 0], ["Pd", "4j", 0, 0.1821, 0.5], ["As", "4j", 0, 0.4015, 0.5]], "relaxed_in": "r²SCAN", "starting_structure": "a calculated one from the Alexandria database"}, "ground_state": {"method": "r²SCAN", "program": "dft", "energy_above_hull_meV_per_atom": 56, "magnetic_order": "none"}, "notes_on_the_results": {"notes": ["The plasma frequency is 4.47 eV along a, 4.36 along b and 4.13 along c, with a root mean square of 4.32. On their own k-mesh, these sums have 0.42 states per eV and atom at the Fermi level.", "The resistivity times λ is 14.7 × 10⁻¹⁶ Ω m² along a, 16.3 along b and 16.6 along c, with a harmonic mean of 15.8.", "The remaining notes are on the crystal's structure and ground state.", "The crystal lies 56 meV per atom above another structure of this formula, one from Alexandria in space group P4_2/mnm."]}, "run_times": {"this_property": ["r²SCAN single point with band energies (7 atoms, 324 k-points, bands at 116 k-points): 29 s on 4 vCPUs (Intel Xeon).", "r²SCAN single point with band energies, 2 runs (7 atoms, 324 k-points): 16 s (bands at 264 k-points) and 19 s (bands at 320 k-points) on 16 vCPUs (Intel Xeon).", "BoltzTraP2, band interpolation and Boltzmann transport, 2 runs (7 atoms): 5 s (4 bands, 116 irreducible k-points) and 5 s (5 bands, 264 irreducible k-points) on 4 vCPUs (AMD EPYC).", "Together these used 12 vCPU-minutes."]}}